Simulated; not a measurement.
{"formula": "Zr(NH3)F4", "space_group": "P-1", "property": "phonon spectrum", "method": {"name": "harmonic phonons by finite displacements in r²SCAN+rVV10", "program": "The DFT code for the forces and phonopy 4.13 for the interpolation, with our own scripts for the force constants and sums", "known_error": "In our tests of r²SCAN on insulators without moments, the highest optical frequency at Γ, without any longitudinal shift, was typically 1.3% from the measured one (91 crystals) and the entropy at 298 K 1.2% (62), with nine in ten within about 6 and 4%, but one soft polar mode was 30% too low."}, "notes": ["The force constants are from frozen waves at 8 distinct wavevectors, on a superlattice that is at least 11 Å across.", "The LO–TO splitting is from Born charges and ε∞ found by perturbation theory with r²SCAN.", "The optical frequencies at Γ are without the shift of the longitudinal modes.", "The sums over the modes are given whether or not the crystal survives to each temperature, and leave out anharmonicity and thermal expansion.", "An instability between the calculated wavevectors could be missed, as could a weak one to a uniform strain.", "The Debye temperature is that of a Debye spectrum with the same mean frequency, and can lie far from the usual one, which rests on the sound waves.", "The dispersion's lines are in the reciprocal axes of the conventional cell, and run from Γ up to the wave that doubles the primitive cell. A point with * is interpolated, which is least sure for the lowest branches, and can make a real mode imaginary. At ζ = 0 the longitudinal modes have their shift for that direction. Only the lowest and the highest modes are listed, and … stands for the rest.", "Wavevectors q are in the reciprocal axes of the conventional cell.", "The remaining notes are on the crystal's structure and ground state.", "The gap in r²SCAN+rVV10 is typically 20 to 30% too narrow, by our tests."], "caution": "Some of these results are doubtful; see the notes after them.", "structure": {"cell": {"a": 5.957, "b": 7.935, "c": 8.532, "alpha": 106.66, "beta": 104.86, "gamma": 106.31}, "sites": [["Zr", "2i", 0.2171, 0.2888, 0.3714], ["Zr", "2i", 0.2412, 0.7856, 0.3365], ["N", "2i", 0.17, 0.3559, 0.8722], ["N", "2i", 0.2009, 0.8551, 0.821], ["H", "2i", 0.1917, 0.29, 0.9585], ["H", "2i", 0.2142, 0.8865, 0.948], ["H", "2i", 0.2169, 0.4961, 0.9448], ["H", "2i", 0.3008, 0.7722, 0.796], ["H", "2i", 0.2944, 0.3458, 0.8109], ["H", "2i", 0.2919, 0.9774, 0.8097], ["F", "2i", 0.01, 0.7053, 0.4751], ["F", "2i", 0.0912, 0.9949, 0.342], ["F", "2i", 0.1418, 0.4835, 0.2624], ["F", "2i", 0.2485, 0.1699, 0.1448], ["F", "2i", 0.2889, 0.7434, 0.1099], ["F", "2i", 0.3936, 0.5733, 0.5839], ["F", "2i", 0.4239, 0.2676, 0.6053], ["F", "2i", 0.453, 0.951, 0.6108]], "relaxed_in": "r²SCAN+rVV10", "starting_structure": "a calculated one from the Materials Project"}, "values": {"has_imaginary_modes": null, "highest_frequency_cm-1": 3577, "optical_frequencies_at_gamma_cm-1": [86, 92, 96, 106, 111, 122, 130, 133, 135, 146, 146, 153, 161, 169, 172, 176, 182, 187, 188, 188, 196, 201, 215, 216, 217, 225, 237, 238, 240, 244, 247, 264, 264, 266, 275, 281, 288, 290, 293, 298, 307, 318, 324, 332, 333, 336, 340, 357, 361, 368, 369, 377, 378, 390, 396, 397, 398, 402, 406, 411, 423, 423, 430, 430, 454, 477, 478, 498, 499, 549, 566, 580, 587, 644, 653, 700, 705, 721, 726, 732, 734, 1247, 1265, 1293, 1317, 1602, 1609, 1633, 1639, 1652, 1653, 1669, 1672, 3386, 3387, 3448, 3449, 3476, 3476, 3513, 3515, 3546, 3547, 3569, 3572], "highest_longitudinal_frequency_at_gamma_cm-1": 3577, "frequencies_at_zone_boundary_cm-1": {"q = (0, 0, 1/2)": [31, 48, 60, 63, 91, 103, 111, 112, 127, 129, 140, 140, 143, 149, 156, 160, 166, 169, 174, 179, 184, 186, 187, 202, 204, 210, 216, 221, 225, 233, 241, 241, 245, 249, 258, 260, 267, 274, 284, 287, 295, 299, 302, 310, 316, 330, 332, 333, 334, 341, 360, 368, 368, 373, 376, 382, 388, 390, 397, 397, 401, 407, 410, 422, 424, 430, 431, 454, 478, 478, 500, 565, 565, 566, 588, 595, 646, 652, 708, 714, 718, 720, 734, 741, 1250, 1271, 1293, 1317, 1600, 1609, 1634, 1642, 1652, 1653, 1670, 1673, 3386, 3390, 3448, 3450, 3475, 3476, 3513, 3518, 3546, 3548, 3569, 3575], "q = (1/2, 0, 1/2)": [43, 55, 75, 82, 99, 100, 111, 118, 122, 125, 136, 138, 148, 153, 156, 156, 169, 173, 175, 177, 181, 192, 194, 194, 201, 209, 209, 214, 225, 230, 236, 240, 250, 251, 255, 261, 263, 264, 273, 282, 283, 298, 305, 306, 314, 320, 335, 338, 343, 347, 365, 366, 366, 377, 379, 385, 387, 392, 397, 403, 407, 408, 410, 420, 425, 430, 446, 477, 479, 490, 499, 507, 565, 576, 583, 596, 644, 649, 699, 707, 715, 720, 721, 744, 1250, 1278, 1295, 1316, 1599, 1609, 1635, 1641, 1648, 1658, 1671, 1673, 3383, 3390, 3449, 3451, 3476, 3476, 3513, 3517, 3546, 3546, 3569, 3573], "q = (0, 1/2, 1/2)": [46, 54, 71, 72, 95, 101, 106, 118, 121, 126, 131, 141, 148, 157, 158, 163, 165, 172, 186, 188, 188, 190, 196, 206, 207, 212, 214, 221, 232, 237, 240, 247, 248, 252, 256, 257, 265, 278, 283, 288, 294, 298, 306, 308, 310, 318, 325, 328, 336, 336, 358, 361, 362, 371, 375, 386, 388, 390, 394, 396, 397, 404, 422, 424, 426, 435, 452, 462, 472, 477, 529, 536, 569, 578, 587, 592, 652, 655, 709, 713, 719, 726, 728, 732, 1247, 1265, 1299, 1313, 1602, 1610, 1634, 1643, 1653, 1662, 1663, 1667, 3386, 3387, 3448, 3450, 3476, 3479, 3513, 3516, 3546, 3548, 3569, 3574], "q = (0, 1/2, 0)": [46, 56, 67, 72, 100, 100, 104, 109, 123, 125, 130, 141, 148, 149, 157, 161, 163, 175, 179, 184, 186, 191, 200, 200, 207, 210, 228, 229, 236, 237, 241, 242, 250, 253, 257, 262, 268, 274, 279, 285, 291, 296, 304, 313, 318, 319, 327, 327, 336, 337, 359, 359, 360, 375, 375, 383, 387, 390, 396, 396, 402, 403, 422, 426, 426, 435, 454, 476, 482, 491, 519, 519, 564, 574, 584, 586, 656, 658, 697, 713, 720, 721, 729, 737, 1248, 1266, 1299, 1313, 1601, 1611, 1634, 1641, 1653, 1662, 1663, 1667, 3386, 3387, 3448, 3450, 3475, 3480, 3513, 3516, 3547, 3547, 3569, 3572], "q = (1/2, 0, 0)": [56, 62, 66, 76, 91, 98, 104, 109, 125, 126, 130, 134, 148, 152, 156, 156, 158, 170, 177, 180, 182, 188, 192, 195, 203, 208, 208, 214, 228, 237, 240, 243, 248, 249, 258, 262, 267, 267, 273, 276, 284, 304, 306, 311, 315, 323, 341, 341, 343, 343, 351, 365, 367, 380, 382, 382, 384, 392, 396, 403, 407, 418, 421, 423, 424, 431, 443, 473, 490, 500, 504, 506, 565, 569, 577, 584, 646, 647, 694, 704, 706, 721, 723, 749, 1249, 1284, 1295, 1315, 1599, 1609, 1636, 1637, 1649, 1657, 1671, 1675, 3383, 3392, 3448, 3453, 3476, 3476, 3513, 3515, 3546, 3547, 3569, 3572], "q = (1/2, 1/2, 1/2)": [58, 75, 82, 87, 91, 102, 108, 119, 122, 126, 135, 141, 148, 154, 156, 159, 170, 175, 180, 182, 185, 191, 195, 196, 201, 214, 218, 222, 230, 232, 236, 239, 244, 251, 254, 262, 265, 270, 272, 280, 288, 289, 302, 307, 308, 322, 330, 332, 344, 346, 358, 363, 368, 372, 378, 378, 383, 393, 398, 402, 409, 411, 414, 414, 431, 435, 456, 470, 487, 492, 506, 510, 576, 580, 584, 585, 651, 654, 701, 705, 706, 711, 727, 746, 1256, 1272, 1297, 1314, 1600, 1608, 1637, 1639, 1656, 1658, 1666, 1669, 3383, 3391, 3448, 3452, 3476, 3477, 3513, 3516, 3546, 3547, 3569, 3572], "q = (1/2, 1/2, 0)": [65, 70, 76, 87, 92, 102, 103, 107, 108, 122, 127, 145, 154, 157, 158, 162, 172, 177, 184, 185, 188, 188, 191, 198, 206, 213, 218, 224, 228, 230, 238, 240, 241, 250, 259, 260, 266, 270, 280, 282, 286, 289, 304, 307, 312, 324, 330, 332, 341, 344, 353, 364, 365, 371, 378, 381, 382, 395, 398, 401, 410, 411, 414, 414, 431, 436, 454, 471, 492, 499, 504, 507, 575, 575, 581, 583, 649, 658, 695, 701, 712, 713, 730, 742, 1256, 1272, 1297, 1314, 1600, 1608, 1636, 1638, 1656, 1658, 1665, 1669, 3383, 3390, 3449, 3451, 3476, 3477, 3513, 3516, 3546, 3547, 3569, 3572]}, "dispersion_cm-1": {"(ζ, 0, 0)": {"ζ = 0": [0, 0, 0, 86, 92, 96, 106, 111, 122, 130, 133, 135, 146, 146, 153, 162, 169, "…", 3516, 3546, 3547, 3569, 3572], "ζ = 1/4*": [33, 38, 62, 81, 93, 96, 101, 111, 122, 130, 135, 138, 143, 150, 152, "…", 3516, 3546, 3547, 3569, 3572], "ζ = 1/2": [56, 63, 66, 76, 91, 99, 104, 109, 125, 126, 130, 134, 148, 152, 156, "…", 3515, 3546, 3547, 3569, 3572]}, "(0, ζ, 0)": {"ζ = 0": [0, 0, 0, 86, 95, 96, 107, 111, 122, 130, 133, 135, 146, 146, 153, 162, 169, "…", 3516, 3547, 3547, 3569, 3572], "ζ = 1/4*": [26, 35, 55, 82, 92, 95, 107, 111, 117, 128, 134, 142, 145, 149, 158, "…", 3516, 3547, 3547, 3569, 3572], "ζ = 1/2": [46, 56, 67, 72, 99, 100, 104, 109, 123, 125, 130, 141, 148, 149, 157, "…", 3516, 3547, 3547, 3569, 3572]}, "(0, 0, ζ)": {"ζ = 0": [0, 0, 0, 86, 92, 96, 106, 111, 122, 131, 133, 145, 146, 146, 153, 161, 170, "…", 3519, 3547, 3547, 3569, 3575], "ζ = 1/4*": [21, 31, 43, 70, 95, 100, 109, 113, 124, 133, 135, 138, 145, 147, 156, "…", 3519, 3547, 3548, 3569, 3575], "ζ = 1/2": [31, 48, 60, 63, 91, 103, 111, 112, 127, 129, 139, 140, 143, 149, 156, "…", 3518, 3546, 3548, 3569, 3575]}}, "density_of_states": {"bin_width_cm-1": 200, "percent_of_modes": [22, 34, 15, 7, 0, 0, 4, 0, 7, 0, 0, 0, 0, 0, 0, 0, 2, 9]}, "mean_frequency_cm-1": 812, "mean_frequency_by_element_cm-1": {"Zr": 244, "N": 599, "H": 1737, "F": 313}, "debye_temperature_of_the_mean_frequency_K": 1557, "widest_gap_cm-1": 1708, "branch_groups": [{"branches": 76, "range_cm-1": [0, 605], "kinetic_energy_percent": {"F": 63, "Zr": 16, "N": 12}}, {"branches": 2, "range_cm-1": [643, 658], "kinetic_energy_percent": {"H": 80, "N": 15}}, {"branches": 6, "range_cm-1": [694, 749], "kinetic_energy_percent": {"H": 84, "N": 12}}, {"branches": 1, "range_cm-1": [1247, 1256], "kinetic_energy_percent": {"H": 85, "N": 15}}, {"branches": 1, "range_cm-1": [1264, 1284], "kinetic_energy_percent": {"H": 84, "N": 15}}, {"branches": 1, "range_cm-1": [1293, 1299], "kinetic_energy_percent": {"H": 85, "N": 15}}, {"branches": 1, "range_cm-1": [1313, 1317], "kinetic_energy_percent": {"H": 84, "N": 15}}, {"branches": 2, "range_cm-1": [1599, 1612], "kinetic_energy_percent": {"H": 95}}, {"branches": 6, "range_cm-1": [1633, 1675], "kinetic_energy_percent": {"H": 95}}, {"branches": 2, "range_cm-1": [3383, 3392], "kinetic_energy_percent": {"H": 98}}, {"branches": 2, "range_cm-1": [3448, 3453], "kinetic_energy_percent": {"H": 98}}, {"branches": 2, "range_cm-1": [3475, 3481], "kinetic_energy_percent": {"H": 92}}, {"branches": 2, "range_cm-1": [3513, 3521], "kinetic_energy_percent": {"H": 92}}, {"branches": 2, "range_cm-1": [3546, 3549], "kinetic_energy_percent": {"H": 92}}, {"branches": 2, "range_cm-1": [3569, 3577], "kinetic_energy_percent": {"H": 92}}], "zero_point_energy_meV_per_atom": 151.0, "vibrational_free_energy_meV_per_atom": {"50 K": 151, "100 K": 150, "200 K": 142, "298 K": 129, "600 K": 57, "1000 K": -83}, "vibrational_entropy_J_per_K_mol_atoms": {"50 K": 1.0, "100 K": 3.9, "200 K": 10.5, "298 K": 16.1, "600 K": 28.4, "1000 K": 38.8}, "isochoric_heat_capacity_J_per_K_mol_atoms": {"50 K": 2.2, "100 K": 6.5, "200 K": 12.6, "298 K": 15.6, "600 K": 19.3, "1000 K": 21.3}, "isochoric_specific_heat_at_298_K_J_per_g_K": 0.76, "mean_on_site_force_constant_N_per_m": {"Zr": 440, "N": 855, "H": 276, "F": 132}, "rms_displacement_along_one_axis_at_298_K_Å": null, "rms_displacement_along_one_axis_at_0_K_Å": null, "rms_displacement_by_axis_at_298_K_Å": null}, "ground_state": {"method": "r²SCAN+rVV10", "program": "dft", "energy_above_hull_meV_per_atom": 0, "magnetic_order": "none"}, "notes_on_the_results": {"notes": ["The zone's boundary is listed only where a wave doubles the cell. The softest mode there has 51% of its kinetic energy on Zr and 42% on F, and moves the atoms mostly along a.", "A mode at Γ or on the zone's boundary is too soft, beside the calculation's noise, to be sure of its frequency or that it's real, so the displacements are unsettled and may be far off, and the sums at 50 to 200 K are less sure than the rest."]}, "run_times": {"this_property": ["r²SCAN+rVV10 single point, 487 runs: from 5 s (36 atoms, 32 k-points) to 58 s (72 atoms, 16 k-points) on 16 vCPUs, summing to 2.9 h.", "r²SCAN DFPT permittivity and Born charges with their ground state (36 atoms, 36 k-points, further k-points of its own for the field's response): 30 s on 16 vCPUs (Intel Xeon).", "phonopy, phonon spectrum and thermal properties from given force constants (36 atoms): 67 s on 4 vCPUs (Intel Xeon).", "phonopy, phonon density of states from given force constants (36 atoms): 23 s on 4 vCPUs (Intel Xeon).", "phonopy, phonon dispersion from given force constants (36 atoms): 2 s on 4 vCPUs (Intel Xeon).", "Together these used 47 vCPU-hours."]}}